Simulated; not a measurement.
{"property": "XPS core-level shifts at a defect", "host": "hexagonal La₂O₃", "formula": "La2O3", "space_group": "P-3m1", "defect": "Hf on a site of La next to an interstitial H", "symbol": "Hf_La–H_i(+2)", "charge": 2, "series": ["Core-level shifts of Hf in hexagonal La₂O₃", "Core-level shifts of the host's atoms around a guest on a site of La next to an interstitial H in hexagonal La₂O₃"], "method": "Every value is calculated by DFT, and not measured, in the plane-wave PAW program VASP 6.6.1. The cell has 120 sites, on a lattice from r²SCAN in our DFT code, with one mean-value k-point, a cutoff of 410 eV and the PAW files H, Hf_sv_GW, La and O. The start is the lowest state of this charge in an earlier search of many sites, shapes and spins, in r²SCAN and HSE06. Its relaxation is in the meta-GGA r²SCAN, as a closed shell. That state's bonds, charges and core levels are used to choose at most three atoms, within 5.5 Å of the defect. On that structure, r²SCAN, the screened hybrid HSE06 and the GGA PBEsol give each one's binding energy as the difference of two total energies (ΔSCF), without and with a whole core hole. Its electron leaves the cell, the valence electrons relax, and the atoms and the other core electrons are held. The hole has no spin, and there is no spin–orbit coupling. Such an energy holds a constant of the PAW file, so only its shift is given, from a reference in the same supercell. Our own code aligns each cell with the perfect one by its far atoms' core levels, and takes out the potential of a charged defect's images, as Kumagai and Oba's point charges (Phys. Rev. B 89, 195205) in the crystal's calculated static permittivity. Bader charges are from critic2, with the smooth valence density summed in the whole density's basins, so they can differ from all-electron ones. The warm-ups start from neutral atoms' density, which in a charged cell draws a harmless warning from VASP's mixer (BRMIX).", "definitions": "A positive shift is to a higher binding energy. It's that between two peaks of one sample, with one Fermi level, in the limit of few defects. A defect that moves the Fermi level also moves all the peaks together, which isn't counted. A charged defect's own potential is counted, with no screening by free carriers or by a nearby defect of the other sign. The initial-state part is from the Kohn–Sham core level in the ground state, and the screening part is the rest, which is negative where the electrons screen the hole better than at the reference. The final state is the one that an SCF with a closed shell reached, and there are no satellites, widths or intensities. Few atoms lie beside a dilute defect, so a shift doesn't show that its peak could be seen. A small v is a vacancy.", "lab_check": "This method missed its lab check, whose mark was a mean miss of 25%. On 36 shifts of a host's atom with one or two known bonds changed, r²SCAN's mean miss was 0.63 eV, or 56% of the measured shifts' mean size (59% in HSE06 and 52% in PBEsol). Of the 34 that were measured at 0.3 eV or more, it gave 33 the right sign and 1 almost no shift, but it gave the smaller shift of Si–H in silicon the wrong sign. All are lines of O, C, Si, Ge or As, so no metal's line was checked, and none was measured at a lone defect in a bulk crystal. They are of the same bond at a surface, at an interface or in a film, where its strain, screening and charge differ. Our shift was too large in 13 of the 14 where our defect was charged (mostly O–H), and too small in 15 of the 22 where it was neutral. On 6 shifts between two forms of a guest, mostly in heavily doped or implanted samples, r²SCAN's mean miss was 2.55 eV (89%), with every sign right. Most of that miss is from two shifts in SiO₂ between forms of opposite charge, which it made about 2.5 times too large.", "known_error": "In our tests in r²SCAN, a cell about twice as large moved 35 shifts at 16 charged defects by a mean 0.02 eV (1.5% of their mean size) and at most 0.08, and 12 shifts at 6 neutral ones by a mean 0.04 eV (6%) and at most 0.15, at a deep defect in silicon. A cutoff of 600 eV with harder PAW files for the light elements moved 20 shifts by a mean 0.01 eV (0.7%). Like atoms' core levels in the perfect cells differ by up to 0.04 eV, and mostly by under 0.01, so a shift of under 0.1 eV means little. Searching 61 defects again, with three times the random moves, found a lower state at 7 of their 183 stable charges (4%).", "notes": ["H has no core level.", "In our tests on a few gas molecules, this PAW file for Hf, with its frozen core, made Hf 4f shifts from the HfO₂ molecule's line about 0.3 eV (19%) larger than all-electron ΔSCF's in PySCF."], "lines": [{"line": "Hf 4f", "atom": "Hf2", "which": "the defect's own Hf", "neighbours_in_r²SCAN": "5 O at 2.01 to 2.12 Å and 1 H at 2.51 Å", "Bader_charge_in_r²SCAN_e": 2.5, "against": "the line of Hf_La(+1) in the same crystal", "shift_eV": {"r²SCAN": -0.01, "HSE06": 0.0, "PBEsol": 0.01}, "agreement_between_methods": "The three methods agree that it's within 0.1 eV of zero. They span 0.02 eV.", "parts_in_r²SCAN_eV": {"initial_state": -0.05, "screening": 0.04}, "alignment_and_images_included_in_r²SCAN_eV": 0.13, "reference_sites_in_r²SCAN": [{"neighbours": "6 O at 2.11 to 2.17 Å", "Bader_charge_e": 2.59}]}, {"line": "O 1s", "atom": "O4", "which": "an O that is bonded to H, and is on or near a site of its own, 1.0 Å from the nearest part of the defect", "neighbours_in_r²SCAN": "1 H at 0.99 Å, 5 La at 2.53 to 2.96 Å and 2 O at 2.64 to 2.88 Å", "Bader_charge_in_r²SCAN_e": -1.42, "against": "the line of O on the same kind of site in the perfect crystal", "shift_eV": {"r²SCAN": 2.4, "HSE06": 2.43, "PBEsol": 2.18}, "shift_from_the_mean_line_of_all_its_sites_eV": {"r²SCAN": 2.14, "HSE06": 2.17, "PBEsol": 1.92}, "agreement_between_methods": "The three methods agree on the sign. They span 0.25 eV, or 11% of their mean size.", "parts_in_r²SCAN_eV": {"initial_state": 1.46, "screening": 0.94}, "alignment_and_images_included_in_r²SCAN_eV": 0.16, "reference_sites_in_r²SCAN": [{"is_this_atom's": true, "share": 0.33, "neighbours": "6 La at 2.73 Å", "Bader_charge_e": -1.44, "shift_from_the_mean_eV": -0.26}, {"share": 0.67, "neighbours": "4 La at 2.37 to 2.45 Å", "Bader_charge_e": -1.36, "shift_from_the_mean_eV": 0.13}]}], "structure_in_r²SCAN": {"shape": "One O lies between the sites, with 1 H at 1.65 Å, 1 Hf at 2.01 Å, 3 La at 2.59 to 2.93 Å and 5 O at 2.64 to 3.25 Å. One Hf lies 0.41 Å from a 7-fold site of La, with 5 O at 2.01 to 2.12 Å and 1 H at 2.51 Å. One H lies between the sites, with 1 O at 0.99 Å. A 4-fold site of O is empty, 1.05 Å from the O, 2.60 Å from the Hf and 2.52 Å from the H. The empty site of O is of kind 2 of 2, which has 4 La at 2.37 to 2.45 Å in the perfect crystal.", "largest_force_eV_per_Å": 0.03, "triplet_above_the_closed_shell_at_this_structure_and_k_point_eV": 4.31, "nearest_and_most_shifted_atoms": {"columns": "atom, x, y and z (Å from the defect's middle), Bader charge (e), and initial-state shift (eV; Hf 4f, La 3d and O 1s) from its own site in the perfect crystal, or for one of the defect's own atoms from its reference", "rows": ["O1 -0.229 0.448 -0.093 -1.36 +0.85", "Hf2 -0.437 -1.501 0.354 +2.50 -0.05", "H3 1.082 -0.017 -0.988 +0.62 –", "O4 1.871 -0.114 -1.583 -1.42 +1.46", "O5 -2.287 -2.247 0.754 -1.35 +0.54", "O6 1.431 -2.217 0.743 -1.35 +0.57", "O7 -0.431 -1.196 2.398 -1.36 +0.57", "O8 -0.406 -2.979 -1.164 -1.41 +0.51", "La9 -2.380 2.118 -0.026 +2.11 +0.52", "La10 1.601 2.279 0.046 +2.09 +0.40", "O11 -2.207 2.083 2.347 -1.37 +0.29", "La12 -0.399 1.022 3.364 +2.09 +0.20", "O13 1.433 2.160 2.413 -1.37 +0.30", "La14 -0.459 1.112 -2.941 +2.10 +0.26", "O15 -2.731 -0.055 -1.556 -1.41 -0.04", "La16 3.596 -1.214 0.103 +2.11 +0.22"]}, "references": {"Hf_La(+1)": "One O lies between the sites, with 4 La at 2.30 to 2.57 Å and 3 O at 2.85 to 2.87 Å. One Hf lies on a 7-fold site of La, with 6 O at 2.11 to 2.17 Å. A 4-fold site of O is empty, 1.06 Å from the O and 2.64 Å from the Hf. Those two atoms are 3.70 Å apart. The empty site of O is of kind 2 of 2, which has 4 La at 2.37 to 2.45 Å in the perfect crystal."}, "primitive_cell_Å": ["3.9352 0.0000 0.0000", "-1.9676 3.4080 0.0000", "0.0000 0.0000 6.1270"], "supercell_matrix": [[2, 4, 0], [2, -2, 0], [-1, -2, -2]], "nearest_image_Å": 13.6}, "run_times": ["r²SCAN relaxation in VASP, with core levels and a triplet's single point, 2 runs (120 to 121 atoms): 3,326 to 8,661 s each on 16 vCPUs (AMD EPYC).", "r²SCAN relaxation of the perfect cell in VASP, with core levels (120 atoms): 1,021 s on 16 vCPUs (AMD EPYC).", "r²SCAN single point in VASP, and its Bader charges in critic2, 3 runs (120 to 121 atoms): 481 to 2,910 s each on 16 vCPUs (AMD EPYC).", "r²SCAN single points without a core hole and with each, in VASP, from a semilocal warm-up, 3 runs (120 to 121 atoms): 1,799 to 4,896 s each on 16 vCPUs (AMD EPYC, Intel Xeon).", "HSE06 single point without a core hole, in VASP, from a semilocal warm-up, 3 runs (120 to 121 atoms): 1,581 to 2,563 s each on 16 vCPUs (AMD EPYC, Intel Xeon).", "HSE06 single point with a core hole, in VASP, from a semilocal warm-up, 5 runs (120 to 121 atoms): 1,027 to 1,918 s each on 16 vCPUs (AMD EPYC, Intel Xeon).", "PBEsol single points without a core hole and with each, in VASP, from a semilocal warm-up, 3 runs (120 to 121 atoms): 527 to 1,007 s each on 16 vCPUs (AMD EPYC, Intel Xeon).", "PBEsol single point without a core hole, in VASP, from a semilocal warm-up (120 atoms): 292 s on 16 vCPUs (AMD EPYC)."]}